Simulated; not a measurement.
{"series": "Ge on In in γ-InSe", "what_changes": "the dopant's concentration, and with it the shape of its ordered array", "about": "These values are gathered from the members' own records, and the series may have further members that aren't given here. A pair of members is compared in the methods that have both. The methods disagree on it if two put it in opposite orders, each by more than any stated margin, and it's otherwise too close to tell if one is within that margin. Signs are counted likewise. A percentage is null where the mean size is within the margin. Agreement between methods doesn't show that they're right.", "quantities": [{"quantity": "free electrons for each dopant, with holes negative", "methods_and_checks": ["Plane-wave PAW calculations in VASP 6.6.1 (our patched build) of ordered supercells with the undoped lattice, on r²SCAN's structures (with rVV10 in a layered host), with no spin–orbit coupling. Our own script unfolds their bands onto the host's."], "members": [{"member": "2% of the In sites (3.4×10²⁰ cm⁻³)", "note": "It takes the site In 3a, beside 3 Se and 1 In (in its layer's upper half, along z). Another site or form lies close, and the other methods might prefer it. In r²SCAN, TASK and LAK it has a moment. In r²SCAN its carriers are neither clearly free nor clearly bound. In r²SCAN, TASK and LAK a band edge isn't well defined.", "TASK": 0.0, "LAK": 0.0}, {"member": "3.12% of the In sites (5.3×10²⁰ cm⁻³)", "note": "It takes the site In 3a, beside 3 Se and 1 In (in its layer's upper half, along z). Another site or form lies close, and the other methods might prefer it. In r²SCAN, TASK and LAK it has a moment. In r²SCAN its carriers are neither clearly free nor clearly bound. In r²SCAN, TASK and LAK a band edge isn't well defined.", "TASK": 0.0, "LAK": 0.0}, {"member": "6.25% of the In sites (1.1×10²¹ cm⁻³)", "note": "It takes the site In 3a, beside 3 Se and 1 In (in its layer's upper half, along z). Another site or form lies close, and the other methods might prefer it. In r²SCAN, TASK and LAK its carriers are neither clearly free nor clearly bound. In r²SCAN, TASK and LAK a band edge isn't well defined."}], "agreement": {"margin": 0.15, "LAK against TASK": {"on_each_member's_sign": {"agree": 0, "disagree": 0, "too_close_to_tell": 2}, "on_each_pair's_order": {"agree": 0, "disagree": 0, "too_close_to_tell": 1}, "mean_difference": 0.0, "mean_absolute_difference_as_percent_of_the_mean_size": null, "mean_absolute_difference_in_changes_between_members_as_percent_of_their_mean_size": null}}}, {"quantity": "the gap between the cell's own filled and empty bands, at the undoped lattice, in eV", "methods_and_checks": ["Plane-wave PAW calculations in VASP 6.6.1 (our patched build) of ordered supercells with the undoped lattice, on r²SCAN's structures (with rVV10 in a layered host), with no spin–orbit coupling. Our own script unfolds their bands onto the host's. It's over the k-points that were run, and counts the dopant's own bands. It's negative where they overlap, and isn't given where the carriers are clearly free or a band is partly filled. "], "members": [{"member": "2% of the In sites (3.4×10²⁰ cm⁻³)", "note": "It takes the site In 3a, beside 3 Se and 1 In (in its layer's upper half, along z). Another site or form lies close, and the other methods might prefer it. In r²SCAN, TASK and LAK it has a moment. In r²SCAN its carriers are neither clearly free nor clearly bound. In r²SCAN, TASK and LAK a band edge isn't well defined.", "r²SCAN": -0.129, "TASK": 0.279, "LAK": 0.159}, {"member": "3.12% of the In sites (5.3×10²⁰ cm⁻³)", "note": "It takes the site In 3a, beside 3 Se and 1 In (in its layer's upper half, along z). Another site or form lies close, and the other methods might prefer it. In r²SCAN, TASK and LAK it has a moment. In r²SCAN its carriers are neither clearly free nor clearly bound. In r²SCAN, TASK and LAK a band edge isn't well defined.", "r²SCAN": -0.173, "TASK": 0.245, "LAK": 0.122}, {"member": "6.25% of the In sites (1.1×10²¹ cm⁻³)", "note": "It takes the site In 3a, beside 3 Se and 1 In (in its layer's upper half, along z). Another site or form lies close, and the other methods might prefer it. In r²SCAN, TASK and LAK its carriers are neither clearly free nor clearly bound. In r²SCAN, TASK and LAK a band edge isn't well defined."}], "agreement": {"margin": 0.01, "all methods": {"on_each_member's_sign": {"agree": 0, "disagree": 2}, "on_each_pair's_order": {"agree": 1, "disagree": 0}}, "TASK against r²SCAN": {"on_each_member's_sign": {"agree": 0, "disagree": 2}, "on_each_pair's_order": {"agree": 1, "disagree": 0}, "mean_difference": 0.413, "mean_absolute_difference_as_percent_of_the_mean_size": 273.5, "mean_absolute_difference_in_changes_between_members_as_percent_of_their_mean_size": 22.7}, "LAK against r²SCAN": {"on_each_member's_sign": {"agree": 0, "disagree": 2}, "on_each_pair's_order": {"agree": 1, "disagree": 0}, "mean_difference": 0.291, "mean_absolute_difference_as_percent_of_the_mean_size": 193.0, "mean_absolute_difference_in_changes_between_members_as_percent_of_their_mean_size": 15.9}}}, {"quantity": "the lattice's mean linear strain over the dopants' density, in Å³", "methods_and_checks": ["r²SCAN+rVV10 in VASP 6.6.1 (our patched build): the stress of an ordered supercell, relaxed at the undoped lattice, over the host's stiffness. Against measured lattices, for 17 dopants in Si, Ge, diamond, GaAs, GaSb and two oxides, the median error in the strain over the dopants' density was 0.25 Å³, or 9%, with every sign right, which passed our check. In those oxides, Nb's in SrTiO₃ was 1% too large, and Sn's in In₂O₃ 37% too small. It has no layered host."], "members": [{"member": "2% of the In sites (3.4×10²⁰ cm⁻³)", "note": "It takes the site In 3a, beside 3 Se and 1 In (in its layer's upper half, along z). Another site or form lies close, and the other methods might prefer it. In r²SCAN, TASK and LAK it has a moment. In r²SCAN its carriers are neither clearly free nor clearly bound. In r²SCAN, TASK and LAK a band edge isn't well defined.", "r²SCAN+rVV10": -1.08}, {"member": "3.12% of the In sites (5.3×10²⁰ cm⁻³)", "note": "It takes the site In 3a, beside 3 Se and 1 In (in its layer's upper half, along z). Another site or form lies close, and the other methods might prefer it. In r²SCAN, TASK and LAK it has a moment. In r²SCAN its carriers are neither clearly free nor clearly bound. In r²SCAN, TASK and LAK a band edge isn't well defined.", "r²SCAN+rVV10": -0.93}, {"member": "6.25% of the In sites (1.1×10²¹ cm⁻³)", "note": "It takes the site In 3a, beside 3 Se and 1 In (in its layer's upper half, along z). Another site or form lies close, and the other methods might prefer it. In r²SCAN, TASK and LAK its carriers are neither clearly free nor clearly bound. In r²SCAN, TASK and LAK a band edge isn't well defined.", "r²SCAN+rVV10": -1.12}]}, {"quantity": "the strain across c over the dopants' density, in Å³", "methods_and_checks": ["r²SCAN+rVV10 in VASP 6.6.1 (our patched build): the stress of an ordered supercell, relaxed at the undoped lattice, over the host's stiffness. Against measured lattices, for 17 dopants in Si, Ge, diamond, GaAs, GaSb and two oxides, the median error in the strain over the dopants' density was 0.25 Å³, or 9%, with every sign right, which passed our check. In those oxides, Nb's in SrTiO₃ was 1% too large, and Sn's in In₂O₃ 37% too small. It has no layered host."], "members": [{"member": "2% of the In sites (3.4×10²⁰ cm⁻³)", "note": "It takes the site In 3a, beside 3 Se and 1 In (in its layer's upper half, along z). Another site or form lies close, and the other methods might prefer it. In r²SCAN, TASK and LAK it has a moment. In r²SCAN its carriers are neither clearly free nor clearly bound. In r²SCAN, TASK and LAK a band edge isn't well defined.", "r²SCAN+rVV10": -1.12}, {"member": "3.12% of the In sites (5.3×10²⁰ cm⁻³)", "note": "It takes the site In 3a, beside 3 Se and 1 In (in its layer's upper half, along z). Another site or form lies close, and the other methods might prefer it. In r²SCAN, TASK and LAK it has a moment. In r²SCAN its carriers are neither clearly free nor clearly bound. In r²SCAN, TASK and LAK a band edge isn't well defined.", "r²SCAN+rVV10": -0.99}, {"member": "6.25% of the In sites (1.1×10²¹ cm⁻³)", "note": "It takes the site In 3a, beside 3 Se and 1 In (in its layer's upper half, along z). Another site or form lies close, and the other methods might prefer it. In r²SCAN, TASK and LAK its carriers are neither clearly free nor clearly bound. In r²SCAN, TASK and LAK a band edge isn't well defined.", "r²SCAN+rVV10": -0.59}]}, {"quantity": "the strain along c over the dopants' density, in Å³", "methods_and_checks": ["r²SCAN+rVV10 in VASP 6.6.1 (our patched build): the stress of an ordered supercell, relaxed at the undoped lattice, over the host's stiffness. Against measured lattices, for 17 dopants in Si, Ge, diamond, GaAs, GaSb and two oxides, the median error in the strain over the dopants' density was 0.25 Å³, or 9%, with every sign right, which passed our check. In those oxides, Nb's in SrTiO₃ was 1% too large, and Sn's in In₂O₃ 37% too small. It has no layered host."], "members": [{"member": "2% of the In sites (3.4×10²⁰ cm⁻³)", "note": "It takes the site In 3a, beside 3 Se and 1 In (in its layer's upper half, along z). Another site or form lies close, and the other methods might prefer it. In r²SCAN, TASK and LAK it has a moment. In r²SCAN its carriers are neither clearly free nor clearly bound. In r²SCAN, TASK and LAK a band edge isn't well defined.", "r²SCAN+rVV10": -0.99}, {"member": "3.12% of the In sites (5.3×10²⁰ cm⁻³)", "note": "It takes the site In 3a, beside 3 Se and 1 In (in its layer's upper half, along z). Another site or form lies close, and the other methods might prefer it. In r²SCAN, TASK and LAK it has a moment. In r²SCAN its carriers are neither clearly free nor clearly bound. In r²SCAN, TASK and LAK a band edge isn't well defined.", "r²SCAN+rVV10": -0.79}, {"member": "6.25% of the In sites (1.1×10²¹ cm⁻³)", "note": "It takes the site In 3a, beside 3 Se and 1 In (in its layer's upper half, along z). Another site or form lies close, and the other methods might prefer it. In r²SCAN, TASK and LAK its carriers are neither clearly free nor clearly bound. In r²SCAN, TASK and LAK a band edge isn't well defined.", "r²SCAN+rVV10": -2.19}]}]}